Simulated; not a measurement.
{"material": "amorphous Si₅₃Al₃₇La₁₀ oxide", "family": "silicate glasses and oxynitrides", "design": {"base": "Si", "second": "La", "second_percent": 10, "third": "Al", "third_percent": 37, "fourth": null, "fourth_percent": 0, "nitrogen": 0}, "nominal_atomic_percent": {"Al": 13.38, "La": 3.62, "O": 63.83, "Si": 19.17}, "method": "One cell of this glass, which learned potentials quenched from the melt and DFT then relaxed. One cell's values scatter about the glass's. Springs kept the hot anions from pairing. So fast a quench leaves more disorder than a real glass has, and the composition may really crystallise or unmix. VASP then calculated the cells in r²SCAN+rVV10 at one k-point, without spin. A cell counts as relaxed if no force is over 0.15 eV/Å. A learned potential proposes how the ions follow a strain or a field, and directions in which it slides are pinned. That can leave one cell's modulus a fifth too high. The moduli are Voigt's averages, an upper bound. Neighbours are counted within 1.32 times the cation's usual distance to its three nearest anions, and their means are over the cations. The mean bond length averages each kind of bond's median. The formation energy is from the elements' crystals and molecules, whose runs had their own cutoff and k-meshes, with no correction. The electrons' responses are plain r²SCAN's. The spectrum is of independent electrons on a finer mesh, with the empty bands raised by HSE06's shift. Tauc's line is fitted where α is 30,000 to 200,000 per cm, and no gap is given where it ends well below the cells' lowest transitions. The index is at 633 nm, from ε∞ in a finite field, with that spectrum's dispersion.", "check_against_measurements": {"summary": "Against measurements on dense films and bulk glasses of oxides and oxynitrides, this method's mean error, and its root-mean-square error in a change, were: density 1% low and 5% (45 cases); Young's modulus 18% low and 21% (29 cases); index 1% high and 3% (34 cases); dielectric constant κ 3% low and 37% (76 cases); Tauc gap 13% low and 23% (31 cases, and 1 with no value). Over amorphous materials of all sorts, they were 1% high and 2% for 50 bond lengths, and 1% high and 13% for 53 coordination numbers. No formation energy or thermal conductivity was compared.", "properties": {"density": {"bar": "met", "least_change_taken_as_resolved": "12%"}, "Young's modulus": {"bar": "missed, with an error in a change of 21% (23% among films), against a bar of 11% and 64% for predicting no change", "least_change_taken_as_resolved": "26%"}, "refractive index": {"bar": "missed, with an error in a change of 4.1% among films, against a bar of 3.5% and 19% for predicting no change", "least_change_taken_as_resolved": "7%"}, "dielectric constant κ": {"bar": "missed, with an error in a change of 37% (45% among films), against a bar of 15% and 90% for predicting no change", "least_change_taken_as_resolved": "57%"}, "Tauc gap": {"bar": "missed, with an error in a change of 23%, against a bar of 9% and 39% for predicting no change", "least_change_taken_as_resolved": "26%"}, "mean bond length": {"bar": "missed, with an error in a change of 2.7% among films, against a bar of 2% and 22% for predicting no change", "least_change_taken_as_resolved": "4%"}, "mean coordination number": {"bar": "missed, with an error in a change of 13% (15% among films), against a bar of 10% and 69% for predicting no change", "least_change_taken_as_resolved": "17%"}}}, "atoms_in_the_cell": {"Al": 12, "La": 4, "O": 62, "Si": 19}, "density_g_per_cm3": 3.052, "youngs_modulus_gpa": 64.141, "mean_coordination": 4.371, "mean_bond_length_angstrom": 1.834, "formation_energy_ev_per_atom": -3.146, "bulk_modulus_gpa": 58.63, "shear_modulus_gpa": 24.339, "failures": [], "structure_from_the_learned_potential": {"cubic_cell_side_angstrom": 10.951, "positions_angstrom": {"Al": [[10.075, 0.383, 4.409], [8.73, 7.364, 10.525], [2.948, 8.784, 9.109], [10.796, 5.321, 4.042], [4.328, 6.252, 7.822], [4.451, 0.42, 9.547], [6.807, 5.54, 8.803], [3.783, 10.088, 3.485], [1.589, 0.339, 8.412], [8.239, 2.831, 7.34], [1.925, 4.927, 6.291], [5.679, 7.985, 10.166]], "La": [[9.959, 3.648, 1.251], [4.514, 4.735, 0.648], [0.804, 10.428, 1.019], [1.421, 8.07, 5.759]], "O": [[8.377, 3.359, 5.721], [6.711, 10.411, 5.625], [8.553, 6.159, 6.45], [2.595, 3.583, 0.315], [5.026, 1.977, 9.0], [6.43, 5.285, 5.01], [1.372, 3.832, 7.532], [2.88, 6.8, 1.382], [9.678, 6.582, 3.473], [10.134, 8.067, 7.522], [7.49, 9.652, 3.28], [5.524, 5.335, 2.544], [8.322, 2.444, 0.489], [7.529, 3.697, 3.225], [10.672, 5.621, 8.189], [6.232, 6.276, 10.269], [5.101, 3.185, 4.126], [9.387, 10.646, 5.852], [0.905, 5.275, 2.576], [1.878, 1.711, 9.376], [2.822, 4.089, 5.098], [2.954, 6.317, 6.796], [7.894, 9.685, 7.838], [2.797, 9.395, 2.163], [10.192, 9.989, 3.183], [4.284, 7.646, 8.952], [1.518, 8.249, 8.273], [5.642, 9.995, 9.373], [4.683, 4.736, 8.747], [5.023, 9.046, 4.055], [4.868, 8.337, 0.687], [2.382, 8.856, 10.755], [3.177, 10.464, 8.656], [1.33, 0.218, 6.735], [7.916, 0.345, 9.92], [8.892, 8.353, 1.544], [7.641, 1.235, 7.283], [8.411, 6.404, 8.969], [0.558, 5.783, 5.545], [3.946, 0.533, 0.249], [6.106, 6.409, 7.323], [6.914, 3.804, 8.238], [7.044, 7.868, 5.208], [2.552, 10.081, 4.767], [10.038, 3.8, 3.713], [0.75, 1.006, 4.336], [8.922, 1.514, 3.773], [9.329, 6.105, 0.768], [4.352, 0.614, 2.82], [3.256, 1.54, 5.331], [4.79, 3.178, 6.653], [9.71, 3.159, 8.144], [6.429, 0.513, 1.13], [0.432, 7.672, 1.754], [7.43, 8.586, 10.172], [2.058, 7.309, 3.838], [0.351, 3.776, 10.035], [10.242, 8.16, 10.102], [0.314, 10.303, 9.198], [5.144, 2.732, 1.268], [8.952, 10.911, 1.243], [0.625, 1.778, 0.746]], "Si": [[8.662, 3.039, 4.203], [7.965, 10.786, 6.595], [6.101, 4.387, 3.66], [9.857, 7.093, 1.979], [8.786, 9.769, 2.388], [6.517, 9.247, 4.524], [1.508, 2.672, 10.601], [0.037, 8.735, 8.814], [9.48, 6.563, 7.706], [5.27, 3.29, 8.157], [3.331, 8.364, 1.04], [0.058, 4.027, 8.423], [7.029, 6.441, 5.902], [1.629, 6.712, 2.435], [7.833, 0.936, 0.488], [7.268, 9.991, 9.28], [1.965, 0.573, 5.298], [3.966, 2.995, 5.25], [4.919, 1.165, 1.42]]}}, "structure_relaxed_by_dft": {"cubic_cell_side_angstrom": 10.937, "positions_angstrom": {"Al": [[10.051, 0.392, 4.385], [8.708, 7.33, 10.511], [2.945, 8.765, 9.094], [10.783, 5.319, 4.078], [4.344, 6.253, 7.827], [4.44, 0.419, 9.529], [6.801, 5.523, 8.794], [3.773, 10.075, 3.481], [1.576, 0.344, 8.401], [8.21, 2.8, 7.34], [1.945, 4.934, 6.295], [5.681, 7.965, 10.18]], "La": [[9.929, 3.633, 1.318], [4.518, 4.724, 0.644], [0.773, 10.428, 0.972], [1.453, 8.074, 5.757]], "O": [[8.237, 3.271, 5.699], [6.67, 10.419, 5.61], [8.563, 6.126, 6.426], [2.579, 3.627, 0.283], [5.01, 1.972, 8.98], [6.436, 5.304, 4.984], [1.411, 3.836, 7.544], [2.868, 6.799, 1.377], [9.648, 6.545, 3.48], [10.109, 8.053, 7.507], [7.447, 9.646, 3.267], [5.535, 5.369, 2.522], [8.344, 2.421, 0.462], [7.551, 3.731, 3.187], [10.668, 5.614, 8.212], [6.243, 6.262, 10.27], [5.129, 3.203, 4.112], [9.344, 10.697, 5.842], [0.896, 5.261, 2.602], [1.863, 1.683, 9.408], [2.842, 4.131, 5.074], [2.969, 6.314, 6.812], [7.863, 9.636, 7.8], [2.778, 9.402, 2.16], [10.156, 9.948, 3.211], [4.297, 7.637, 8.961], [1.509, 8.22, 8.274], [5.643, 10.004, 9.362], [4.706, 4.737, 8.737], [4.992, 9.013, 4.067], [4.862, 8.352, 0.7], [2.369, 8.842, 10.735], [3.163, 10.445, 8.639], [1.325, 0.283, 6.724], [7.981, 0.297, 9.896], [8.853, 8.318, 1.551], [7.586, 1.211, 7.338], [8.401, 6.379, 8.95], [0.564, 5.789, 5.577], [3.945, 0.53, 0.247], [6.111, 6.398, 7.31], [6.916, 3.79, 8.234], [7.06, 7.881, 5.22], [2.544, 10.099, 4.764], [10.03, 3.793, 3.8], [0.735, 1.025, 4.315], [8.919, 1.522, 3.692], [9.308, 6.073, 0.765], [4.402, 0.594, 2.823], [3.251, 1.576, 5.29], [4.791, 3.195, 6.635], [9.73, 3.145, 8.032], [6.438, 0.504, 1.084], [0.413, 7.648, 1.753], [7.421, 8.56, 10.151], [2.056, 7.31, 3.831], [0.302, 3.735, 10.025], [10.216, 8.142, 10.095], [0.299, 10.284, 9.164], [5.156, 2.726, 1.265], [8.958, 10.872, 1.248], [0.636, 1.795, 0.795]], "Si": [[8.632, 3.025, 4.196], [7.921, 10.776, 6.594], [6.114, 4.412, 3.633], [9.823, 7.062, 1.984], [8.761, 9.733, 2.396], [6.491, 9.239, 4.522], [1.492, 2.678, 10.604], [0.026, 8.71, 8.804], [9.478, 6.541, 7.692], [5.272, 3.282, 8.139], [3.319, 8.367, 1.042], [0.071, 4.015, 8.407], [7.039, 6.442, 5.892], [1.619, 6.7, 2.433], [7.858, 0.909, 0.464], [7.267, 9.963, 9.254], [1.957, 0.612, 5.28], [3.978, 3.022, 5.222], [4.934, 1.151, 1.411]]}}, "run_times": ["melt and quench on the learned potential PET-MAD-S 1.6 (with VASP's single points, to correct its pressure), 6 runs (97 to 102 atoms): 3,992 to 4,408 s each on 4 vCPUs (Intel Xeon).", "r²SCAN+rVV10 relaxation in VASP, 6 runs (97 to 102 atoms): 222 to 847 s each on 16 vCPUs (AMD EPYC, Intel Xeon).", "r²SCAN response to a field in VASP, 4 runs (97 to 102 atoms): 985 to 1,653 s each on 16 vCPUs (AMD EPYC, Intel Xeon).", "r²SCAN+rVV10 force constants in VASP, 4 runs (97 to 102 atoms): 397 to 529 s each on 16 vCPUs (AMD EPYC, Intel Xeon).", "r²SCAN+rVV10 elastic constants in VASP, 6 runs (97 to 102 atoms): 589 to 1,686 s each on 16 vCPUs (AMD EPYC, Intel Xeon).", "HSE06 levels in VASP, 4 runs (97 to 102 atoms): 71 to 345 s each on 16 vCPUs (AMD EPYC, Intel Xeon).", "r²SCAN optical spectrum in VASP, 4 runs (97 to 102 atoms): 355 to 450 s each on 16 vCPUs (AMD EPYC).", "r²SCAN response to a field in VASP (again, by damped steps, as the Born charges had missed their sum rule) (102 atoms): 1,210 s on 16 vCPUs (AMD EPYC)."]}